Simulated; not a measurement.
{"formula": "Ba2YSbO6", "space_group": "Fm-3m", "property": "point defect", "of": {"defect": "N on O's site"}, "method": {"name": "DD-RSH-CAM supercell at one k-point, with the atoms held where r²SCAN left them after a search in PBEsol, and corrected for its size", "program": "Our DFT code for the hybrid's energies, with VASP 6.6.1 for the search and the defect's orbitals, our DFT code for the band gap and the permittivities, and pydefect 0.10.1 for the correction", "known_error": "Four deep acceptors' levels were 0.4 to 1.2 eV deeper than measured. Those checks against measurement, and any on this hybrid's levels in the notes, took its energies from VASP, and weren't repeated with our DFT code's, which are used here."}, "notes": ["Charges from +1 to −1 were calculated, in a supercell of 60 atoms whose images lie 10.3 Å apart. There, at one mean-value k-point, away from Γ, VASP relaxed seven defect structures with PBEsol, and then, with r²SCAN, the best at each charge that the defect held. A relaxation stops, often at its first step in the second functional, once it is predicted to gain under 4 meV more in the first or 8 meV in the second, and that gain is counted. One that runs out of steps may have up to 50 meV left. The size correction (after Kumagai and Oba) uses a static permittivity of 22.", "Each charge's spin was chosen in PBEsol, at a k-point that splits degenerate levels, so a higher one may be the true one. Only the nearest neighbours are listed, so longer bonds may be left out.", "In our tests on nine oxides of Zn, Cd or main-group metals, DD-RSH-CAM's gap was always wider than the measured one, by 0.7 eV on average. So this gap may be too wide, and levels may lie nearer one edge or both than is given.", "The remaining notes are on the crystal's structure and ground state.", "The gap in r²SCAN is typically 20 to 30% too narrow, by our tests."], "caution": "Some of these results are doubtful; see the notes after them.", "structure": {"cell": {"a": 8.434}, "sites": [["Ba", "8c", 0.25, 0.25, 0.25], ["Y", "4a", 0, 0, 0], ["Sb", "4b", 0.5, 0.5, 0.5], ["O", "24e", 0.2639, 0, 0]], "relaxed_in": "r²SCAN", "starting_structure": "a calculated one from the Materials Project"}, "values": {"host_band_gap_eV": 7.15, "stable_charges": [1, 0, -1], "transition_levels": [{"charges": "+1/0", "above_valence_band_eV": 2.34, "below_conduction_band_eV": 4.82}, {"charges": "0/-1", "above_valence_band_eV": 3.31, "below_conduction_band_eV": 3.85}]}, "ground_state": {"method": "r²SCAN", "program": "our DFT code", "energy_above_hull_meV_per_atom": 0, "magnetic_order": "none"}, "notes_on_the_results": {"notes": ["VASP then ran DD-RSH-CAM on three of the defect's structures and on the perfect cell, with the atoms held. Those are the states that were stable in r²SCAN or might become so, and the hybrid hasn't tested any other charge. The valence-band top is the perfect cell's highest level, moved by r²SCAN's step from its k-point to the true top, and the gap of 7.2 eV is DD-RSH-CAM's by our DFT code. These values leave out spin–orbit coupling, which hardly changes the ground state's gap. DD-RSH-CAM's share of exact exchange falls from 100% at short range to 25% at long range, which is the inverse of the crystal's electronic permittivity, and is half way between at 0.3 Å. Our DFT code then ran each of VASP's DD-RSH-CAM supercells again, with its own PAW files, starting from VASP's spins, and sought no other spin. The hybrid's energies and forces, the potentials for its size corrections and the perfect cell's levels are all our DFT code's. VASP's runs give only the shapes and heights of the defect's orbitals, which decide whether a state counts, and the atoms' shares of the spin.", "As the Fermi level rises through the gap, the defect's charge goes from +1 to 0, then −1. (+1/0) lies 2.34 eV above the valence-band top and 4.82 eV below the conduction-band bottom. (0/−1) lies 3.31 eV above the valence-band top and 3.85 eV below the conduction-band bottom.", "Counting from the valence-band top, the study from r²SCAN's energies, in HSE06's gap of 5.7 eV, has (+1/0) at 1.32 eV; (0/−1) at 2.24 eV. That puts (+1/0) 4.40 eV and (0/−1) 3.49 eV below HSE06's conduction-band bottom. That study's figures are by VASP.", "At a charge of −1, it has 1 Sb at 1.98 Å and 1 Y at 2.19 Å, where O had 1 Sb at 1.99 Å and 1 Y at 2.23 Å. At a charge of 0, with one unpaired electron and 79% of the atoms' spin on one N, it has 1 Sb at 2.03 Å and 1 Y at 2.30 Å, where O had 1 Sb at 1.99 Å and 1 Y at 2.23 Å. At a charge of +1, with two unpaired electrons and 78% of the atoms' spin on one N, it has 1 Sb at 2.08 Å and 1 Y at 2.38 Å, where O had 1 Sb at 1.99 Å and 1 Y at 2.23 Å.", "At a charge of +1, DD-RSH-CAM leaves a force of 1.1 eV/Å, net of any in the perfect cell, on an atom, so that state might gain up to some tenths of an eV by relaxing."]}, "run_times": {"this_property": ["Our DFT code, r²SCAN DFPT permittivity and Born charges with their ground state (10 atoms, 4×4×4 k-mesh, further k-points of its own for the field's response): 9 s on 4 vCPUs (AMD EPYC 9R45).", "Our DFT code, RPA@r²SCAN dielectric matrix at one q-point with its ground state (10 atoms, 4 k-points, 1,346 empty bands, 150 eV screening cutoff): 13 s on 16 vCPUs (AMD EPYC).", "Our DFT code, DD-RSH-CAM single point (10 atoms, 4×4×4 k-mesh): 26 s on 16 vCPUs (AMD EPYC).", "Our DFT code, DD-RSH-CAM's screened stand-in single point with band energies (10 atoms, 4×4×4 k-mesh, bands at 1 k-point): 24 s on 16 vCPUs (AMD EPYC).", "Our DFT code, HSE06 single point with band energies (10 atoms, 4×4×4 k-mesh, bands at 1 k-point): 16 s on 16 vCPUs (AMD EPYC).", "Our DFT code, r²SCAN single point with band energies (10 atoms, 5×5×5 k-mesh, bands at 4 k-points): 8 s on 4 vCPUs (Intel Xeon).", "Our DFT code, r²SCAN DFPT Γ-point phonons, permittivity and Born charges with their ground state (10 atoms, 4×4×4 k-mesh, further k-points of its own for the field's response): 40 s on 4 vCPUs (AMD EPYC).", "pydefect, finite-size charge corrections, 11 runs: 2 to 4 s each on 4 vCPUs, summing to 26 s.", "Our DFT code, DD-RSH-CAM single point of a supercell, 4 runs (60 atoms, 1 k-point): from 4.5 min to 26 min (spin-polarised) on 4 vCPUs (Intel Xeon), summing to 50 min.", "Its runs, timed or not, include those on the perfect crystal, and the semilocal search for the defect's structures."]}}